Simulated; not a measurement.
{"formula": "C12H10N4", "space_group": "P2_1/c", "property": "relaxed structure and formation energy", "method": {"name": "r²SCAN+rVV10", "program": "dft", "known_error": "On molecular and organic crystals with hydrogen in our tests, none with a Hubbard U, it put 14 formation energies 0.1 eV per atom below their measured enthalpies, and made volumes 5% too small, on average. Its competing phases and elements may have used any of our builds. Put on one zero, their energies agreed within 0.13 meV per atom in nine of ten, but about one magnetic run in fifty ended in another state."}, "notes": ["The hull is built from a list of measured and predicted phases of these elements, in the same method. Most of those were relaxed by a learned potential and then loosely by DFT, which in a few left the potential's cell as it was.", "The formation energy leaves out zero-point energy, which matters with so much hydrogen.", "The cohesive energy is relative to free atoms, and not to free molecules.", "An organic compound can lie far above the hull and still keep, since its bonds change only over high barriers.", "The groups are judged by their atoms' distances, and leave out bonds to metals.", "A label such as C1 counts that element's sites, in the structure's order.", "The formation energy is relative to graphite, H₂ molecules and N₂ molecules.", "Our list of phases has no other structure of this formula, so none was compared.", "In a crystal of molecules, the gap in r²SCAN+rVV10 was typically 35 to 45% narrower than by G₀W₀ in our tests."], "values": {"formation_energy_eV_per_atom": 0.088, "energy_above_hull_meV_per_atom": 278, "cohesive_energy_eV_per_atom": 5.11, "band_gap_eV": 2.39, "gap_is_direct": true, "least_direct_gap_eV": 2.39, "density_g_per_cm3": 1.4, "volume_Å3_per_atom": 9.59, "magnetic_order": "none", "covalent_groups_of_non_metals_per_formula_unit": {"C12H10N4": 1}, "dimensions_of_bonding": 0, "is_polar": false, "nearest_neighbours_Å": {"C–H": 1.08, "C–N": 1.29, "C–C": 1.38}, "neighbours": {"C1, C3 and C6": "1 H at 1.09 Å, 1 N at 1.29 to 1.34 Å and 1 C at 1.38 to 1.45 Å (N–C–C 120 to 124°)", "C2 and C5": "1 H at 1.08 to 1.09 Å and 2 C at 1.38 to 1.40 Å (C–C–C 119°)", "C4": "3 C (2 at 1.40 and 1 at 1.45 Å)", "H1, H2, H3, H4 and H5": "1 C at 1.08 to 1.09 Å", "N1": "2 C at 1.34 Å (117° apart)", "N2": "1 C at 1.29 Å and 1 N at 1.38 Å (C–N–N 112°)"}, "lowest_mixture_of_other_formulas": [{"formula": "NH3", "space_group": "P2_13", "share_of_atoms": 0.462, "formation_energy_eV_per_atom": -0.365, "structure_is_from": "the Materials Project"}, {"formula": "C", "share_of_atoms": 0.442}, {"formula": "C3H6N6", "space_group": "P2_1/c", "share_of_atoms": 0.096, "formation_energy_eV_per_atom": -0.23}], "energy_above_that_mixture_meV_per_atom": 278}, "structure": {"cell": {"a": 3.66, "b": 10.826, "c": 12.586, "beta": 89.9}, "sites": [["C", "4e", 0.0258, 0.2394, 0.1554], ["C", "4e", 0.1044, 0.2261, 0.2628], ["C", "4e", 0.2302, 0.0443, 0.1187], ["C", "4e", 0.2575, 0.1157, 0.2985], ["C", "4e", 0.3216, 0.0228, 0.2237], ["C", "4e", 0.3442, 0.1015, 0.4104], ["H", "4e", 0.0925, 0.6753, 0.8744], ["H", "4e", 0.0482, 0.1998, 0.8186], ["H", "4e", 0.2713, 0.5273, 0.5594], ["H", "4e", 0.3015, 0.1806, 0.4631], ["H", "4e", 0.4445, 0.5637, 0.748], ["N", "4e", 0.0865, 0.1507, 0.0837], ["N", "4e", 0.4668, 0.5019, 0.946]], "relaxed_in": "r²SCAN+rVV10", "before_relaxation": {"source": "a measured one from the Crystallography Open Database", "space_group": "P2_1/c", "cell": {"a": 3.856, "b": 11.032, "c": 12.738, "beta": 92.21}, "sites": [["C", "4e", 0.0351, 0.2378, 0.1566], ["C", "4e", 0.1144, 0.224, 0.263], ["C", "4e", 0.2345, 0.0502, 0.1203], ["C", "4e", 0.2634, 0.1167, 0.2982], ["C", "4e", 0.325, 0.028, 0.2243], ["C", "4e", 0.3511, 0.0998, 0.4108], ["H", "4e", 0.0645, 0.6895, 0.8659], ["H", "4e", 0.0683, 0.214, 0.8099], ["H", "4e", 0.2748, 0.5106, 0.5718], ["H", "4e", 0.3218, 0.1637, 0.4573], ["H", "4e", 0.4259, 0.5453, 0.7445], ["N", "4e", 0.0925, 0.1536, 0.085], ["N", "4e", 0.4661, 0.5009, 0.9451]]}}, "measured": ["Measured at an unlisted temperature: a = 3.856 Å, b = 11.032 Å, c = 12.738 Å and β = 92.21° (Inorganic Chemistry, 2001; COD 4319773). The relaxed volume is 7.9% smaller. In the measured cell, the relaxed fractional coordinates put every atom but H within 0.07 Å of its measured place, and every H within 0.25 Å. A measured place of H is often rough, above all where it was found with X-rays, which hardly see H and put it too near the atom that it is bonded to."], "notes_on_the_results": {"notes": ["DFT reaches this structure both by itself and after a learned potential has taken the relaxation's first steps. No distortion of lower symmetry was looked for, except any that an order of spins or orbitals brings, so the crystal may be unstable against one.", "Its volume ends 8% smaller than in the measured structure from which it began. The calculation leaves out thermal and zero-point expansion.", "The strongest bonds, judged by their lengths, form separate C₁₂H₁₀N₄ groups, and the shortest contact between those is H–H at 2.32 Å. Between atoms other than H it is C–C at 3.35 Å.", "No moments survive from a start with parallel spins.", "The band gap is direct, at the zone-boundary point k = (0.5, 0, 0). Here k is in the reciprocal axes of the conventional cell."]}, "run_times": {"relaxation_and_ground_state": ["The learned potential PET-MAD, first guess at the structure, which DFT may not use (52 atoms): 28 s on 4 vCPUs (AMD EPYC).", "r²SCAN+rVV10 single point, 2 runs (52 atoms, 20 k-points, spin-polarised): 9 to 10 s each on 16 vCPUs (AMD EPYC).", "r²SCAN+rVV10 relaxation, 6 runs (52 atoms): from 5 s (20 k-points, 2 steps) to 28 s (20 k-points, 12 steps) on 16 vCPUs (AMD EPYC), summing to 98 s.", "r²SCAN+rVV10 single point with band energies, 3 runs (52 atoms, 20 k-points): from 10 s (bands at 25 k-points) to 15 s (bands at 36 k-points) on 16 vCPUs (AMD EPYC), summing to 39 s.", "Together these used 43 vCPU-minutes."]}}